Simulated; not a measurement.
{"formula": "MoMnB2", "space_group": "Amm2", "property": "optical response and colour of a metal", "method": {"name": "r²SCAN", "program": "dft", "known_error": "In our tests on 21 metals, its reflectance near 633 nm missed the measured one by 4 percentage points in the median, but by 19 to 28 in copper, TiN and AuAl₂, and in an earlier test by 38 in VN."}, "notes": ["The spectrum is that of independent particles, without local fields or spin–orbit coupling. The free electrons' damping isn't calculated, but taken as 0.1 eV. The transitions between bands are smeared by 0.1 eV, and their lifetimes, which would smooth peaks and dips, are left out.", "A reflectance is a flat surface's at normal incidence, and the colour is that of its mirror reflection in daylight. They and ε are means over polarisations. The film is free-standing and has that mean ε, and the sunlight is AM1.5G. The sphere is far smaller than the wavelength, and a value for a range is a mean over photon energy.", "These are the figures of the magnetic order that is given, and can change much with that order. The plasma energy and colour can be far off if the moments are false.", "The lowest plasmon is taken as the first energy at which ε₁ rises through zero with an ε₂ under 2, or under 5 if that zero is sharp. The strongest peak of energy loss can lie far higher. Over 8 eV ε₁ often grazes zero, so the plasmon can be many eV wide, and another zero could have counted. Its energy hasn't been tested against measurement.", "The remaining notes are on the crystal's structure and ground state.", "r²SCAN can give a metal moments that are too large, or that the real one lacks, and can choose the wrong order."], "structure": {"cell": {"a": 3.019, "b": 3.123, "c": 8.115}, "sites": [["Mo", "2a", 0, 0, 0], ["Mn", "2b", 0.5, 0, 0.2873], ["B", "2a", 0, 0, 0.7113], ["B", "2b", 0.5, 0, 0.5855]], "relaxed_in": "r²SCAN", "starting_structure": "a calculated one, made by putting other elements into a structure from the Materials Project or the Crystallography Open Database and relaxing it with the learned potential PET-OMat"}, "values": {"unscreened_plasma_energy_of_free_electrons_eV": 2.38, "least_unscreened_plasma_energy_over_polarisations_eV": 2.26, "polarisation_of_plasmon_and_onset": "along c", "lowest_plasmon_eV": 23.91, "interband_onset_eV": null, "reflectance_percent": {"450 nm": 54, "550 nm": 58, "633 nm": 57, "650 nm": 57}, "permittivity_at_633_nm": {"ε1": 5.8, "ε2": 30}, "interband_ε2": {"0.5 eV": 63, "0.75 eV": 55, "1 eV": 46, "1.25 eV": 36, "1.5 eV": 29, "2 eV": 30, "3 eV": 14, "5 eV": 12}, "colour_CIELAB": {"L*": 80, "a*": 0, "b*": 4, "C*": 4}, "sunlight_absorbed_by_an_opaque_piece_percent": 42, "daylight_through_a_10_nm_film_percent": 17, "width_of_hyperbolic_range_eV": 0.0, "absorption_of_a_small_sphere_in_water_um2_per_um3": {"400 to 700 nm": 13, "700 to 1350 nm": 3.8}, "mean_interband_ε2_from_800_to_2500_nm": 45}, "ground_state": {"method": "r²SCAN", "program": "dft", "energy_above_hull_meV_per_atom": 8, "magnetic_order": "antiferromagnetic"}, "notes_on_the_results": {"notes": ["The free electrons' plasma energy is 2.38 eV (2.3 along a, 2.4 along b and 2.5 along c). The plasmon is given for light polarised along c, where the crystal conducts best. That polarisation's ε₁ first rises through zero at 0.30 eV, but with an ε₂ of 71 that is too damped to count as a plasmon. The lowest zero that is sharp, or has little loss, is the plasmon at 23.91 eV.", "For light polarised along c, the ε₂ of the transitions between bands is already over 1 at 0.3 eV, the lowest energy that is looked at, so no onset is given. A clear window, in which it stays under 1 just above the plasmon, is looked for only where the plasmon lies under 5 eV.", "At 633 nm, depending on the polarisation, it reflects 53% along a, 59% along b and 60% along c, a contrast of 8 points by the unrounded values.", "The absorption of a small sphere of it in water has no strong, clear peak between 0.5 and 5 eV, but rises to 39 μm² per μm³ by 5 eV. The sphere's plasmon needs ε₁ near −3.5 and a small ε₂.", "From 2.07 eV to 3.24 eV, ε₁ is negative for one polarisation and positive for another, and that is the widest of several such stretches. But to count as hyperbolic it has to be larger in size than ε₂ in both, and no such range is 0.05 eV wide. Within that stretch it comes nearest at 3.02 eV, where ε is 2.8 + 15i along a, 0.63 + 12i along b and −2.6 + 13i along c."]}, "run_times": {"this_property": ["r²SCAN single point with independent-particle optics (8 atoms, 1,152 k-points, 47 empty bands, k·p interpolation between the k-points, spin-polarised): 6.7 min on 16 vCPUs (AMD EPYC)."]}}